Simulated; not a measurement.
{"formula": "Ba2CoIr", "space_group": "R3m", "property": "Mössbauer parameters", "of": {"nucleus": "193Ir"}, "method": {"name": "r²SCAN+rVV10", "program": "dft", "known_error": "These runs use the DFT code's usual PAW data, as the ground state did."}, "notes": ["The hyperfine field rests on the calculated magnetic order, leaves out its orbital and dipolar parts, which can be as large, and isn't given as a value. It has hardly been tested at this nucleus, and may be several times off.", "Spin–orbit coupling is left out, which can move the gradients at and beside Ir. In our tests it moved some heavy elements' by next to nothing, and Bi's in Bi₂Se₃ by over half.", "The gradients are those of the magnetic state, whose order, uneven filling of the orbitals or slight distortion can give a site a gradient or an asymmetry that the structure's symmetry forbids.", "The remaining notes are on the crystal's structure and ground state.", "r²SCAN puts the magnetic metals Cr, Fe and Co too low in energy beside many of their compounds, so one that has been made can seem unstable, most of all where that element is among its competing phases.", "r²SCAN+rVV10 can give a metal moments that are too large, or that the real one lacks, and can choose the wrong order."], "values": {"sites": {"Ir": {"isomer_shift_mm_per_s": 2.33, "quadrupole_splitting_mm_per_s": 1.6, "Vzz_1e21_V_per_m2": 10.4, "asymmetry": 0, "Vzz_axis": "along c", "contact_hyperfine_field_T": null}}}, "structure": {"cell": {"a": 4.218, "c": 25.637}, "sites": [["Ba", "3a", 0, 0, 0], ["Ba", "3a", 0, 0, 0.1694], ["Co", "3a", 0, 0, 0.4179], ["Ir", "3a", 0, 0, 0.7515]], "relaxed_in": "r²SCAN+rVV10", "starting_structure": "a calculated one from the Alexandria database"}, "ground_state": {"method": "r²SCAN+rVV10", "program": "dft", "energy_above_hull_meV_per_atom": 106, "magnetic_order": "ferromagnetic"}, "notes_on_the_results": {"notes": ["The parameters are for atoms at rest. Velocities are for the γ ray of 73 keV. The splitting has the sign of eQVzz, for the ground level's tabulated quadrupole moment Q of +751 mb (Stone, IAEA, INDC(NDS)-0833, 2021).", "At Ir the calculation gives a contact hyperfine field of −30.3 T, counted as positive along the crystal's net spin moment.", "By Löwdin's projections in the DFT code, Ir's d orbitals hold 8.14 electrons, and dxy + dx²−y² − (dxz + dyz)/2 − dz² is −0.12, with z along the axis of Vzz. These counts move charge from anions to cations, so they compare only between sites with like neighbours, and to about 0.03 electron. A positive imbalance makes Vzz more positive, but uneven p orbitals, which aren't counted, often outweigh it.", "The isomer shift is against Ir metal, from the density at the nucleus by a straight line that is fitted to the measured shifts of 7 sites. So few sites make the known error itself unsure, and five of them are complex ions, which we calculated in salts of our own choice."]}, "run_times": {"this_property": ["r²SCAN+rVV10 single point with electric field gradients (4 atoms, 10,584 k-points, spin-polarised): 4.5 min on 16 vCPUs (Intel Xeon).", "r²SCAN+rVV10 single point with electric field gradients on a coarser k-mesh as a check (4 atoms, 3,200 k-points, spin-polarised): 3.6 min on 4 vCPUs (Intel Xeon).", "r²SCAN+rVV10 single point (4 atoms, 2,000 k-points, spin-polarised): 62 s on 16 vCPUs (Intel Xeon).", "Together these used 1.7 vCPU-hours."]}}